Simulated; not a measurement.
{"formula": "P2O5", "space_group": "Fdd2", "property": "electronic permittivity and Born charges", "method": {"name": "HSE06 perturbation theory, with the ions held, on the structure from r²SCAN", "program": "dft", "known_error": "In our tests of HSE06 on 19 crystals without moments, the electronic permittivity was typically 2% from the measured one, and at worst 35% too low."}, "notes": ["The indices and the reflectance, at normal incidence, hold well below the gap and above the vibrations, and the polarisability is by Clausius and Mossotti's relation. A single permittivity is a mean over directions, and the single index and the reflectance follow from the mean electronic permittivity. The principal indices are listed lowest first, and the birefringence is their spread.", "Tensors have x along a and y in the plane of a and b, and a Born tensor is that of the atom at its site's listed position, with a row for each direction of the field. An element's sites are numbered in the structure's order.", "The structure's stability wasn't tested in HSE06.", "The remaining notes are on the crystal's structure and ground state.", "A real form can lie above another if it is made at high pressure or temperature. DFT can also misrank two forms, as r²SCAN puts rutile above anatase, and hcp Co above bcc.", "The gap in r²SCAN is typically 20 to 30% too narrow, by our tests."], "values": {"electronic_permittivity": 2.39, "refractive_index": 1.55, "principal_refractive_indices": [1.522, 1.555, 1.565], "birefringence": 0.043, "reflectance_below_the_gap": 0.046, "electronic_polarisability_Å3_per_formula_unit": 6.71, "electronic_permittivity_tensor": [[2.42, 0, 0], [0, 2.45, 0], [0, 0, 2.32]], "born_charges_e": [{"site": "P", "mean": 3.67, "tensor": [[3.86, 0.04, 0.51], [0.2, 4.02, 0.11], [0.71, -0.03, 3.11]]}, {"site": "O1", "mean": -1.62, "tensor": [[-1.28, -0.68, 0], [-0.98, -2.56, 0], [0, 0, -1.03]]}, {"site": "O2", "mean": -1.74, "tensor": [[-2.11, 0.99, 0.79], [0.98, -1.65, -0.61], [0.81, -0.6, -1.45]]}, {"site": "O3", "mean": -1.12, "tensor": [[-1.12, -0.06, -0.17], [-0.02, -1.09, -0.11], [-0.12, -0.07, -1.14]]}]}, "measured": ["Measured: refractive index 1.545 (O-form, orthorhombic, at 589 nm, least principal value).", "Measured: refractive index 1.578 (orthorhombic, at 589 nm, middle principal value, metastable phase).", "Measured: size of the birefringence 0.044 (orthorhombic (metastable))."], "structure": {"cell": {"a": 8.137, "b": 16.367, "c": 5.32}, "sites": [["P", "16b", 0.0802, 0.0753, 0], ["O", "8a", 0, 0, 0.1431], ["O", "16b", 0.0709, 0.3637, 0.4746], ["O", "16b", 0.0842, 0.3062, 0.0188]], "relaxed_in": "r²SCAN", "starting_structure": "a measured one from the Crystallography Open Database"}, "ground_state": {"method": "r²SCAN", "program": "dft", "energy_above_hull_meV_per_atom": 7, "magnetic_order": "none"}, "notes_on_the_results": {"notes": ["The remaining notes are on the crystal's structure and ground state.", "The crystal lies 7 meV per atom above another structure of this formula, a measured one (COD 2003536) in space group Pnma, whose strongest bonds, judged by their lengths, form layers."]}, "run_times": {"this_property": ["HSE06 single point (14 atoms, 15 k-points): 9 s on 16 vCPUs (AMD EPYC).", "HSE06 DFPT permittivity and Born charges with their ground state (14 atoms, 15 k-points, 48-point k-mesh for the field's response in a reduced basis, 3×3×3 k-mesh for the exact exchange in that response): 33 min on 32 vCPUs (AMD EPYC).", "Together these used 18 vCPU-hours."]}}